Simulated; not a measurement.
{"formula": "BaLaZrN3", "space_group": "P2_1/m", "property": "refractive index and optical absorption", "method": {"name": "r²SCAN by independent particles, moved to HSE06's gap, without excitons, local fields, phonons or spin–orbit coupling", "program": "dft", "known_error": "In our tests on 54 crystals with direct gaps over 1.2 eV, it missed the refractive index measured below the gap by 3% on average, while Abbe numbers were about a quarter too high, and absorption near the edge was often only half the measured."}, "notes": ["r²SCAN misplaces the f levels of La, so the transitions from or to them are unreliable.", "The onsets share the error of HSE06's gap. In our tests on 150 semiconductors to which it gave 1 to 4 eV, HSE06 missed the measured gap by 0.3 eV on average, and was up to about 1 eV too narrow in ionic ones.", "The remaining notes are on the crystal's structure and ground state.", "The gap in r²SCAN is typically 20 to 30% too narrow, by our tests."], "caution": "Some of these results are doubtful; see the notes after them.", "structure": {"cell": {"a": 6.348, "b": 3.802, "c": 9.007, "beta": 102.67}, "sites": [["Ba", "2e", 0.137, 0.25, 0.186], ["La", "2e", 0.7413, 0.25, 0.4581], ["Zr", "2e", 0.3802, 0.25, 0.8538], ["N", "2e", 0.0802, 0.25, 0.6659], ["N", "2e", 0.5469, 0.25, 0.6775], ["N", "2e", 0.6824, 0.25, 0.0534]], "relaxed_in": "r²SCAN", "starting_structure": "a calculated one from the Alexandria database"}, "values": {"refractive_index_at_long_wavelengths": 2.74, "electronic_permittivity": 7.53, "refractive_index_at_589_nm": 3.16, "refractive_index_at_589_nm_by_polarisation": {"along b": 3.05, "at 18° from c": 3.13, "at 30° from a": 3.3}, "birefringence_at_long_wavelengths": 0.074, "birefringence_at_589_nm": 0.244, "abbe_number": null, "onset_of_direct_absorption_at_1_per_μm_eV": 1.94, "onset_above_band_gap_eV": 0.21, "onset_of_direct_absorption_at_10_per_μm_eV": 2.5, "direct_absorption_at_589_nm_per_μm": 3.8, "efficiency_of_an_ideal_solar_cell_0.5_μm_thick_by_direct_absorption_percent": 21.6}, "ground_state": {"method": "r²SCAN", "program": "dft", "energy_above_hull_meV_per_atom": 54, "magnetic_order": "none"}, "notes_on_the_results": {"notes": ["Every transition is moved up by 0.56 eV, which makes the least direct gap 1.73 eV, as in HSE06. That is also its band gap.", "The transition across r²SCAN's least direct gap, at Γ, is forbidden or nearly so: its Kane energy 2|p|²/m is under 0.01 eV. The first transition at that point whose mean Kane energy is 1 eV or more lies 1.95 eV higher.", "Some polarisation reaches 1 per μm at 1.86 eV, and at 2.05 eV all of them do, a spread of 0.19 eV. The first polarisation lies at 5° from a and the last along b, 90° apart.", "Up to 9 eV, the mean ε₂, smoothed by 0.1 eV, has peaks of 7.4 at 4.7 eV and 8.4 at 8.3 eV.", "Light of 589 nm lies above the direct gap, so the index there is the real part of a complex one, which we haven't tested and which can change fast with the wavelength. The mean index rises by 0.3834 from 656 to 486 nm, for an Abbe number of 5.6, which doesn't count, since the crystal absorbs at or near those wavelengths.", "Sunlight (AM1.5G) offers 21.7 mA/cm² above the band gap of 1.73 eV, of which a film 500 nm thick on a mirror, with no reflection at its front, absorbs 16.5. With only the radiative loss of a perfect absorber with that gap, a film's efficiency would be 21.6%."]}, "run_times": {"this_property": ["HSE06 single point with band energies (12 atoms, 72 k-points, bands at 3 k-points): 21 s on 16 vCPUs (AMD EPYC).", "r²SCAN single point with independent-particle optics (12 atoms, 80 k-points, 135 bands, k·p interpolation between the k-points): 57 s on 4 vCPUs (AMD EPYC).", "r²SCAN single point with independent-particle optics (12 atoms, 80 k-points, 1 k-point for the optics, 61 empty bands): 22 s on 4 vCPUs (AMD EPYC).", "Together these used 11 vCPU-minutes."]}}